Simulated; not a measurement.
{"property": "capture of carriers at a defect's level", "host": "zinc-blende GaAs", "formula": "GaAs", "space_group": "F-43m", "defect": "an interstitial Fe", "symbol": "Fe_i", "level": "(+2/+1)", "method": "Every value is calculated by DFT, and not measured, in our plane-wave PAW DFT code. Each is under its method's name: the screened hybrid HSE06; DD-r²SCAN, which is r²SCAN with a share of 1/ε∞ = 0.086 of unscreened exact exchange; the middle-range hybrid HISS; or plain r²SCAN, whose gap is too narrow. The cell has 216 sites, on r²SCAN's lattice, with one mean-value k-point and smooth cutoffs centred on 390 eV (HSE06 and HISS) and 510 eV (DD-r²SCAN and r²SCAN). The defect's runs and the band edges take large frozen cores for As. Each charge's start came from a search of many sites, shapes and spins in r²SCAN and HSE06. HSE06 relaxed those starts. To find two states that a downhill path joins, one charge's structure is then given the other charge and relaxed. Each method relaxed both states at those spins, and followed each along the line through the minima, with closed shells kept unpolarised. Lower electronic states were searched for at both minima's structures, and not at the other points. The points take a looser SCF tolerance than the default, which moved a test's energy by under 0.2 meV. Where the carrier leaves its orbital on the defect, the difference of the two curves is extended as a straight line. Levels have Kumagai and Oba's correction (Phys. Rev. B 89, 195205), and count from that method's own band edges. The ions beyond the cell are added, as a second vibration that a point charge displaces, to the relaxation energies, Huang–Rhys factors, light, barriers and cross-sections. Cross-sections follow Alkauskas, Yan and Van de Walle (Phys. Rev. B 90, 075202), on each method's anharmonic curves. All take HSE06's electron–phonon coupling with the bands within 26 meV of the edge, uncorrected for the cell's charge, and a point charge's Sommerfeld factor at HSE06's harmonic mean mass. That analysis is by our own code. There is no spin–orbit coupling, dispersion term, vibrational entropy or narrowing of the gap by vibrations.", "lab_check": {"result": "This kind missed most of the marks that were set before it was compared with measurements. Only its levels passed. The figures are HSE06's, mostly for Si, Ge and GaN, and no gate oxide or silicon nitride was checked.", "levels": "Passed in HSE06 and DD-r²SCAN, and missed in the other two. 55 of 57 were found, and missed by 0.13 eV on average (10% of the gap), and by up to 0.67. DD-r²SCAN's missed by 0.13, HISS's by 0.18 and r²SCAN's by 0.28. Differences within a host missed by 0.14 eV, which is 90% of their mean size, though those over 0.2 eV had the right sign in 93% of pairs. The only three in oxides (Ga₂O₃ and ZnO) were all about 0.4 eV too shallow (34 to 71% of their depth). HSE06's gaps of GaN and AlN are 8% too narrow, and the other hybrids' 5 to 16% too wide. Oxides' gaps may be further off.", "relaxation_energies": "Missed. 20 were too large by 0.17 eV on average (53% of the measured mean), as an offset and not a factor, and the other hybrids' were larger still. In GaN about 0.07 eV of that comes from how the measured ones are defined. Changes within a host were good to 28%, and those over 0.1 eV had the right sign in 96% of pairs. Ten phonon energies were 37% too low, largely as they leave out the ions beyond the cell.", "light": "Missed. All 16 energies were too low, by 0.45 eV on average (17%; DD-r²SCAN's missed by 12% and HISS's by 11%) and by up to 1.3 in ZnO, though changes over 0.2 eV within a host all had the right sign. Ten widths in GaN were within 11% on average, but their order was unreliable.", "cross_sections": "Missed badly. 30 of 44 got a value. The 16 that release under three times their relaxation energy were off by a median factor of 10, and by up to 10⁵. The other 14 were off by a median factor of about 6,000, and by up to 10¹⁰ or more, nearly all too low, as were all 7 at attractive centres.", "barriers": "Missed. The cross-sections' own had a value for only 11, which missed by 0.02 eV on average, or as much as their size. Of the 16 classical barriers on the curves, 8 were under 0.1 eV, and the rest were 0.12 to 2.3 eV. So a high barrier or a small cross-section here doesn't show that the real capture is slow."}, "known_error": "A random sample, of 69 levels of 25 defects, was repeated in HSE06 in a cell about twice as large, at one k-point. In gaps over 2 eV the levels moved by 0.3% of the gap on average, the relaxation energies by 1.5% of their mean and the barriers by 5% of theirs. In narrower gaps those were 1.3%, 7% and 27%, the last mostly in a few cases. Cross-sections typically moved under twofold, but at worst by over 10⁵ (in Ge). By the later, fuller set of those repeats, about one in nine distances between the minima, and one in seven Huang–Rhys factors, moved by 10% or more. Searching 26 crossings in all coordinates changed their barriers by about 20% of their mean, and lowered 5 by over 0.1 eV. In a small cell, VASP's HSE06 repeated 172 sums of the two relaxation energies to 0.3% of their mean in the wider gaps, and to 0.5% in the narrower. In one more it ended in another electronic state, and was 55% higher. A barrier that rests on an extended curve is rough. Searching 47 defects again, with three times the random moves, found a state that was over 0.1 eV lower at 5 of their 154 stable charges (3%), all in oxides.", "definitions": "Q is the mass-weighted distance along the straight line from the higher charge's minimum (x = 0) to the lower's (x = 1). A charge's relaxation energy is its energy at the other's structure above its own minimum. Its phonon energy is from the cell's curvature along Q about that minimum, and its Huang–Rhys factor counts the phonons in its relaxation. A barrier on the curves is the least classical energy at which the two states meet, with the carrier at its band's edge. Tunnelling or a crossing off the line can make a real activation energy far lower, and a repulsive centre's field adds to it. Marcus's is (released − λ)²/4λ, for the mean relaxation energy λ, where the two are within twofold. A capture is inverted if it releases more than the final charge's relaxation energy. Light's energies are vertical ones, between the level and that band's edge. They're given where they lie in the gap and both charges keep the carrier on the defect, and don't show that it glows. A width is at half height, for a Gaussian. It takes one vibration along the line for all those in the cell, and so is narrower than they would give wherever soft and stiff ones both take part. A cross-section is for direct capture by many phonons alone, into one final structure, and is the coefficient over √(3kT/m), with the density-of-states mass. It leaves out capture through excited or hydrogen-like states, other vibrations, Auger capture and light, so a real one can be far larger. The carrier is taken to be in its band, though many oxides trap holes by themselves. A host's atom between the sites, with an empty site beside it, has sometimes just swung aside by about 1 Å, with its bonds whole. A small v is a vacancy.", "notes_with_values_in_HSE06_unless_they_name_another_method": ["Some of these results are doubtful; see the notes after them."], "band_gap_eV": {"HSE06": 1.35, "DD-r²SCAN": 1.35, "HISS": 1.72, "r²SCAN": 0.96}, "level_above_valence_band_eV": {"HSE06": 0.01, "DD-r²SCAN": -0.06, "HISS": 0.09, "r²SCAN": -0.21}, "distance_between_the_minima_u½Å": {"HSE06": 1.89, "DD-r²SCAN": 2.42, "HISS": 1.78, "r²SCAN": 2.8}, "longest_move_of_an_atom_Å": {"HSE06": 0.1, "DD-r²SCAN": 0.17, "HISS": 0.1, "r²SCAN": 0.23}, "part_of_each_relaxation_energy_from_ions_beyond_the_cell_eV": 0.01, "states": [{"charge": 2, "net_spin_μB": 4, "structure_in_HSE06": "One Fe lies between the sites, with 4 Ga at 2.63 to 2.65 Å and 6 As at 2.77 to 2.88 Å.", "relaxation_is_a_rough_one_from_an_extended_curve_in": "r²SCAN", "relaxation_energy_eV": {"HSE06": 0.12, "DD-r²SCAN": 0.11, "HISS": 0.13, "r²SCAN": 0.12}, "phonon_energy_meV": {"HSE06": 16, "DD-r²SCAN": 12, "HISS": 17, "r²SCAN": 10}, "Huang_Rhys_factor": {"HSE06": 7.2, "DD-r²SCAN": 8.4, "HISS": 7.1, "r²SCAN": 11.0}}, {"charge": 1, "net_spin_μB": 3, "structure_in_HSE06": "One Fe lies between the sites, with 4 Ga at 2.57 to 2.62 Å and 6 As at 2.79 to 2.89 Å.", "relaxation_energy_eV": {"HSE06": 0.13, "DD-r²SCAN": 0.14, "HISS": 0.14, "r²SCAN": 0.13}, "phonon_energy_meV": {"HSE06": 16, "DD-r²SCAN": 13, "HISS": 18, "r²SCAN": 11}, "Huang_Rhys_factor": {"HSE06": 7.3, "DD-r²SCAN": 9.7, "HISS": 7.1, "r²SCAN": 11.0}}], "electron_capture": {"reaction": "Fe_i(+2) + e⁻ → Fe_i(+1)", "centre": "attractive", "energy_released_eV": {"HSE06": 1.34, "DD-r²SCAN": 1.4, "HISS": 1.63, "r²SCAN": 1.17}, "barrier_rests_on_an_extended_curve_in": "HSE06, DD-r²SCAN, HISS and r²SCAN", "barrier_on_the_curves_eV": {"HSE06": "over 2.5", "DD-r²SCAN": "over 2.5", "HISS": "over 2.5", "r²SCAN": "over 2.5"}, "Marcus's_barrier_eV": {"HSE06": "over 2.5", "DD-r²SCAN": "over 2.5", "HISS": "over 2.5", "r²SCAN": 2.1}, "emitted_light_eV": {"HSE06": 1.21, "DD-r²SCAN": 1.27, "HISS": 1.5}, "its_width_at_0_K_eV": {"HSE06": 0.11, "DD-r²SCAN": 0.11, "HISS": 0.12}, "no_cross_section": "No usable electron–phonon coupling was obtained."}, "hole_capture": {"reaction": "Fe_i(+1) + h⁺ → Fe_i(+2)", "centre": "repulsive", "energy_released_eV": {"HSE06": 0.01, "DD-r²SCAN": -0.06, "HISS": 0.09, "r²SCAN": -0.21}, "barrier_rests_on_an_extended_curve_in": "r²SCAN", "barrier_on_the_curves_eV": {"HSE06": 0.02, "DD-r²SCAN": 0.07, "HISS": 0.0, "r²SCAN": 0.22}, "Marcus's_barrier_eV": {"HSE06": 0.02, "DD-r²SCAN": 0.07, "HISS": 0.0, "r²SCAN": 0.22}, "absorbed_light_that_frees_the_carrier_eV": {"HSE06": 0.14, "DD-r²SCAN": 0.08, "HISS": 0.22}, "no_cross_section": "No usable electron–phonon coupling was obtained."}, "agreement_between_methods": {"the_level_lies": {"in the gap's lower half": "HSE06 and HISS", "outside the gap": "DD-r²SCAN and r²SCAN"}, "the_lower_barrier_on_the_curves_is": {"the hole's": "HSE06, DD-r²SCAN, HISS and r²SCAN"}, "the_electron's_capture_is": {"inverted": "HSE06, DD-r²SCAN, HISS and r²SCAN"}, "the_hole's_capture_is": {"not inverted": "HSE06, DD-r²SCAN, HISS and r²SCAN"}, "range_of_λ_among_the_hybrids_as_percent_of_its_mean": 8}, "atoms_in_HSE06": {"orbital_that_takes_the_carrier": "By Löwdin's projections at x = 0.5 and one k-point, which can make like atoms differ, it has 80% on Fe1 (mostly d), and 2% on the half of the atoms that is furthest from the defect.", "bonds_and_near_distances_that_change_most_Å_from_+2_to_+1": ["As1–Fe1 2.774 → 2.888", "Ga4–Fe1 2.648 → 2.566", "Ga2–Fe1 2.631 → 2.571", "Ga1–Fe1 2.627 → 2.571", "As4–Fe1 2.833 → 2.788", "As1–Ga1 2.532 → 2.493"], "columns": "atom | place at x = 0, in Å from the defect's middle | move to x = 1, in Å | moments at x = 0 and 1, in μB | Bader charges likewise", "nearest_atoms": ["Fe1 | 0.00 0.00 0.00 | -0.01 0.01 -0.05 | 3.41 2.80 | 0.83 0.51", "Ga1 | 1.50 1.58 1.47 | -0.07 -0.06 -0.01 | 0.02 0.01 | 0.72 0.74", "Ga2 | -1.57 -1.50 1.48 | 0.06 0.08 -0.02 | 0.02 0.01 | 0.71 0.74", "Ga3 | 1.51 -1.50 -1.55 | 0.00 0.00 0.00 | 0.02 0.01 | 0.71 0.74", "Ga4 | -1.53 1.55 -1.51 | 0.02 -0.03 0.03 | 0.02 0.01 | 0.74 0.74", "As1 | -0.03 0.03 2.77 | 0.00 0.00 0.06 | 0.06 0.00 | -0.86 -0.84", "As2 | -0.02 -2.79 -0.03 | 0.01 0.01 -0.01 | 0.04 0.02 | -0.85 -0.84", "As3 | 2.80 0.03 -0.03 | -0.01 -0.01 -0.01 | 0.04 0.02 | -0.85 -0.84", "As4 | -0.02 0.03 -2.83 | 0.01 -0.01 -0.01 | 0.05 0.02 | -0.86 -0.84", "As5 | -2.87 0.03 -0.02 | -0.02 0.01 0.00 | 0.03 0.00 | -0.85 -0.84", "As6 | -0.02 2.88 -0.02 | 0.00 0.01 0.00 | 0.02 0.00 | -0.85 -0.84", "As7 | -2.93 -2.88 2.88 | 0.04 0.04 -0.04 | 0.01 0.00 | -0.77 -0.79"]}, "curves_in_HSE06": {"columns": "x | Q in u½Å | the cell's energy in eV above its own minimum, of Fe_i(+2) | of Fe_i(+1). Brackets mark a point that the curve leaves out, as one charge's electrons are changing their state there or before it, and a dash one that wasn't obtained.", "points": ["-4.94 | -9.33 | 2.627 | –", "-3.67 | -6.93 | 1.413 | –", "-2.40 | -4.53 | 0.598 | –", "-1.15 | -2.17 | 0.138 | (0.424)", "0.00 | 0.00 | 0.000 | 0.112", "0.25 | 0.47 | 0.007 | 0.063", "0.50 | 0.94 | 0.026 | 0.028", "0.75 | 1.42 | 0.060 | 0.007", "1.00 | 1.89 | 0.106 | 0.000", "2.11 | 3.99 | (0.466) | 0.143", "3.27 | 6.18 | – | 0.606", "4.43 | 8.37 | – | 1.406", "5.64 | 10.65 | – | 2.606"]}, "host_crystal": {"primitive_cell_Å": ["2.8340 -2.8341 0.0000", "-2.8340 0.0000 -2.8340", "2.8340 2.8341 0.0000"], "supercell_matrix": [[3, 6, 3], [3, 0, 3], [3, 0, -3]], "nearest_image_Å": 17, "means_over_directions_in_r²SCAN": {"optical_permittivity": 11.67, "static_permittivity": 13.6, "mean_longitudinal_optical_phonon_meV": 36}, "masses_of_one_band_and_valley_in_HSE06": {"electron": {"density_of_states": 0.061, "harmonic_mean": 0.061}, "hole": {"density_of_states": 0.58, "harmonic_mean": 0.13}}}, "notes_on_the_results": {"notes_with_values_in_HSE06_unless_they_name_another_method": ["This Fe_i(+2) lies 0.18 eV above the lowest that was found at that charge, and so is metastable. The level between the two charges' lowest states is at 0.19 eV from the valence band's edge.", "In DD-r²SCAN and r²SCAN the level lies outside the gap, so one of the two charges would give up its carrier to a band.", "In this host bonds that should be equal can come out slightly unequal. "]}, "run_times": ["HSE06 relaxation and search for lower electronic states in our DFT code, 4 runs (217 atoms): 111 to 315 s each on one H100.", "HSE06 in our DFT code: both charges' relaxations, the points of both curves, and the searches for lower electronic states (217 atoms): 1,103 s on one H100.", "HSE06 relaxation of the perfect supercell, and band edges in the primitive cell, in our DFT code (216 atoms): 14 s on one H200.", "DD-r²SCAN in our DFT code: both charges' relaxations, the points of both curves, and the searches for lower electronic states (217 atoms): 1,284 s on one H100.", "DD-r²SCAN relaxation of the perfect supercell, and band edges in the primitive cell, in our DFT code (216 atoms): 17 s on one H100.", "HISS in our DFT code: both charges' relaxations, the points of both curves, and the searches for lower electronic states (217 atoms): 1,349 s on one H100.", "HISS relaxation of the perfect supercell, and band edges in the primitive cell, in our DFT code (216 atoms): 31 s on one H200.", "r²SCAN in our DFT code: both charges' relaxations, the points of both curves, and the searches for lower electronic states (217 atoms): 7,731 s on 32 vCPUs (Intel Xeon).", "r²SCAN relaxation of the perfect supercell, and band edges in the primitive cell, in our DFT code (216 atoms): 69 s on 32 vCPUs (AMD EPYC 9755)."]}